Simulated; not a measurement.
{"formula": "Ta3V8Sn", "space_group": "P3m1", "property": "optical response and colour of a metal", "method": {"name": "r²SCAN", "program": "dft", "known_error": "In our tests on 21 metals, its reflectance near 633 nm missed the measured one by 4 percentage points in the median, but by 19 to 28 in copper, TiN and AuAl₂, and in an earlier test by 38 in VN."}, "notes": ["The spectrum is that of independent particles, without local fields or spin–orbit coupling. The free electrons' damping isn't calculated, but taken as 0.1 eV. The transitions between bands are smeared by 0.1 eV, and their lifetimes, which would smooth peaks and dips, are left out.", "A reflectance is a flat surface's at normal incidence, and the colour is that of its mirror reflection in daylight. They and ε are means over polarisations. The film is free-standing and has that mean ε, and the sunlight is AM1.5G. The sphere is far smaller than the wavelength, and a value for a range is a mean over photon energy.", "The lowest plasmon is taken as the first energy at which ε₁ rises through zero with an ε₂ under 2, or under 5 if that zero is sharp. The strongest peak of energy loss can lie far higher. Over 8 eV ε₁ often grazes zero, so the plasmon can be many eV wide, and another zero could have counted. Its energy hasn't been tested against measurement."], "values": {"unscreened_plasma_energy_of_free_electrons_eV": 2.47, "least_unscreened_plasma_energy_over_polarisations_eV": 1.51, "polarisation_of_plasmon_and_onset": "across c", "lowest_plasmon_eV": 19.84, "interband_onset_eV": null, "reflectance_percent": {"450 nm": 59, "550 nm": 57, "633 nm": 59, "650 nm": 59}, "permittivity_at_633_nm": {"ε1": 1.6, "ε2": 30}, "interband_ε2": {"0.5 eV": 104, "0.75 eV": 61, "1 eV": 52, "1.25 eV": 43, "1.5 eV": 35, "2 eV": 29, "3 eV": 21, "5 eV": 13}, "colour_CIELAB": {"L*": 81, "a*": 1, "b*": 0, "C*": 1}, "sunlight_absorbed_by_an_opaque_piece_percent": 38, "daylight_through_a_10_nm_film_percent": 16, "width_of_hyperbolic_range_eV": 0.0, "absorption_of_a_small_sphere_in_water_um2_per_um3": {"400 to 700 nm": 10, "700 to 1350 nm": 3.8}, "mean_interband_ε2_from_800_to_2500_nm": 54}, "structure": {"cell": {"a": 5.028, "c": 8.261}, "sites": [["Ta", "1a", 0, 0, 0], ["Ta", "1a", 0, 0, 0.3675], ["Ta", "1b", "1/3", "2/3", 0.4877], ["V", "1c", "2/3", "1/3", 0.4326], ["V", "1c", "2/3", "1/3", 0.9376], ["V", "3d", 0.4986, 0.5014, 0.1842], ["V", "3d", 0.8365, 0.1635, 0.6748], ["Sn", "1b", "1/3", "2/3", 0.867]], "relaxed_in": "r²SCAN", "starting_structure": "a calculated one from the Alexandria database"}, "ground_state": {"method": "r²SCAN", "program": "dft", "energy_above_hull_meV_per_atom": 77, "magnetic_order": "none"}, "notes_on_the_results": {"notes": ["The free electrons' plasma energy is 2.47 eV (2.8 across c and 1.5 along c). The plasmon is given for light polarised across c, where the crystal conducts best. That polarisation's ε₁ first rises through zero at 1.65 eV, but with an ε₂ of 31 that is too damped to count as a plasmon. The lowest zero that is sharp, or has little loss, is the plasmon at 19.84 eV.", "For light polarised across c, the ε₂ of the transitions between bands is already over 1 at 0.3 eV, the lowest energy that is looked at, so no onset is given. A clear window, in which it stays under 1 just above the plasmon, is looked for only where the plasmon lies under 5 eV.", "The absorption of a small sphere of it in water has no strong, clear peak between 0.5 and 5 eV, but rises to 43 μm² per μm³ by 5 eV. The sphere's plasmon needs ε₁ near −3.5 and a small ε₂.", "From 0.3 eV, the lowest energy that is looked at, to 1.65 eV, ε₁ is negative for one polarisation and positive for another, and that is the widest of several such stretches. But to count as hyperbolic it has to be larger in size than ε₂ in both, and no such range is 0.05 eV wide. Within that stretch it comes nearest at 0.31 eV, where ε is −46 + 216i across c and 36 + 163i along c."]}, "run_times": {"this_property": ["r²SCAN single point with independent-particle optics (12 atoms, 450 k-points, 191 bands, k·p interpolation between the k-points): 2.2 min on 4 vCPUs (AMD EPYC)."]}}